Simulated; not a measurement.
{"formula": "C8H24FeGe4N2S10", "space_group": "I-4", "property": "band gap and magnetic moments under pressure", "method": {"name": "r²SCAN+rVV10, from cells of slightly less and more volume with the shape and atoms relaxed, at 0 K", "program": "dft", "known_error": "In our tests of r²SCAN on nine mostly stiff crystals without moments, the gap's dE/d ln V was on average 1.0 eV from the measured one and its dE/dP 7 meV per GPa, though a soft crystal's error per GPa can be many times that, and those tests say nothing of a magnet's slopes."}, "notes": ["The remaining notes are on the crystal's structure and ground state.", "Without a U, the gap in r²SCAN+rVV10 of a compound with moments on an open d shell can be several times too narrow.", "r²SCAN+rVV10 can choose the wrong magnetic order, or give one to a crystal that really has none."], "caution": "Some of these results are doubtful; see the notes after them.", "values": {"gap_slope_with_pressure_meV_per_GPa": -10.5, "gap_slope_with_log_volume_eV": 0.2, "least_direct_gap_slope_with_log_volume_eV": 0.37, "log_moment_slope_with_log_volume": 0.02, "hydrostatic_bulk_modulus_GPa": 19.0}, "structure": {"cell": {"a": 9.368, "c": 14.181}, "sites": [["N", "2a", 0, 0, 0], ["N", "2c", 0, 0.5, 0.25], ["H", "8g", -0.0265, 0.151, 0.1058], ["H", "8g", 0.0702, 0.8539, 0.8966], ["H", "8g", 0.0628, 0.6414, 0.1445], ["H", "8g", 0.1014, 0.6244, 0.3536], ["H", "8g", 0.0501, 0.283, 0.2343], ["H", "8g", 0.2003, 0.9001, 0.9838], ["Fe", "2b", 0, 0, 0.5], ["Ge", "8g", 0.0684, 0.6797, 0.6603], ["C", "8g", 0.0306, 0.3748, 0.1889], ["C", "8g", 0.06, 0.1146, 0.0609], ["S", "4f", 0, 0.5, 0.5653], ["S", "8g", 0.1152, 0.2461, 0.7479], ["S", "8g", 0.146, 0.1592, 0.421]], "relaxed_in": "r²SCAN+rVV10", "starting_structure": "a calculated one from the Materials Project"}, "ground_state": {"method": "r²SCAN+rVV10", "program": "dft", "energy_above_hull_meV_per_atom": 60, "band_gap_eV": 1.06, "magnetic_order": "antiferromagnetic"}, "notes_on_the_results": {"notes": ["With 2% less and more volume (steps of 0.02 in ln V), and the shape and atoms relaxed, in the same magnetic order, the pressure changes by +0.40 and −0.36 GPa, which is a bulk modulus of 19.0 GPa. Each 1% of volume changes a by 0.35% and c by 0.30%.", "The r²SCAN+rVV10 gap changes by −5 meV when squeezed and by +3 meV when stretched, so dE/d ln V is 0.20 eV and dE/dP is −10.5 meV per GPa.", "The least direct gap changes by −8 meV when squeezed and by +7 meV when stretched, so its dE/d ln V is 0.37 eV and its dE/dP is −19.4 meV per GPa.", "The integral of the spin density's size, which is 0.08 μB per atom, changes by −0.03% when squeezed and by +0.03% when stretched, so d ln m/d ln V is 0.02.", "A slope of under 1 eV in the volume is within the method's error, so even its sign is unsure.", "The remaining notes are on the crystal's structure and ground state.", "The spins lie 9.4 Å or more apart and hardly couple, so they would be paramagnetic at all but the lowest temperatures."]}, "run_times": {"this_property": ["r²SCAN+rVV10 relaxation in a fixed cell, 5 runs (98 atoms, 36 k-points, spin-polarised): from 50 s (1 step) to 2.5 min (7 steps) on 16 vCPUs (AMD EPYC), summing to 7.9 min.", "r²SCAN+rVV10 single point with band energies, 3 runs (98 atoms, 36 k-points, bands at 23 k-points, spin-polarised): 80 to 91 s each on 16 vCPUs (AMD EPYC), summing to 4.3 min.", "Together these used 3.3 vCPU-hours."]}}